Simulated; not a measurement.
{"formula": "InPO4", "space_group": "Cmcm", "property": "point defect", "of": {"defect": "N on O's site", "site": ["O", "8g", 0.239, 0.4666, 0.25]}, "method": {"name": "HSE06 supercell at one k-point, with the atoms held where r²SCAN left them after a search in PBEsol, and corrected for its size", "program": "VASP 6.6.1, with our DFT code for the band gap and the permittivities, and pydefect 0.10.1 for the correction", "known_error": "Only two deep acceptors' levels were checked, which were 0.06 and 0.13 eV deeper than measured."}, "notes": ["Charges from +1 to −1 were calculated, in a supercell of 96 atoms whose images lie 10.7 Å apart. There, at one mean-value k-point, away from Γ, VASP relaxed nine defect structures with PBEsol, and then, with r²SCAN, the best at each charge that the defect held. A relaxation stops, often at its first step in the second functional, once it is predicted to gain under 4 meV more in the first or 8 meV in the second, and that gain is counted. One that runs out of steps may have up to 50 meV left. The size correction (after Kumagai and Oba) uses a static permittivity of 6.1 to 11.8 by axis. Of two sites it is on the one that is lowest at a charge of −1, by 0.74 eV in PBEsol. Its other charges were started only there, and on another site its levels may differ.", "Only the nearest neighbours are listed, so longer bonds may be left out.", "The remaining notes are on the crystal's structure and ground state.", "The gap in r²SCAN is typically 20 to 30% too narrow, by our tests."], "caution": "Some of these results are doubtful; see the notes after them.", "structure": {"cell": {"a": 5.334, "b": 8.029, "c": 6.813}, "sites": [["In", "4a", 0, 0, 0], ["P", "4c", 0, 0.3528, 0.25], ["O", "8f", 0, 0.2537, 0.0609], ["O", "8g", 0.239, 0.4666, 0.25]], "relaxed_in": "r²SCAN", "starting_structure": "a measured one from the Crystallography Open Database"}, "values": {"host_band_gap_eV": 4.46, "stable_charges": [0, -1], "transition_levels": [{"charges": "0/-1", "above_valence_band_eV": 2.27, "below_conduction_band_eV": 2.2}]}, "ground_state": {"method": "r²SCAN", "program": "our DFT code", "energy_above_hull_meV_per_atom": 0, "magnetic_order": "none"}, "notes_on_the_results": {"notes": ["VASP then ran HSE06 on three of the defect's structures and on the perfect cell, with the atoms held. Those are the states that were stable in r²SCAN or might become so, and the hybrid hasn't tested any other charge. The valence-band top is the perfect cell's highest level, moved by r²SCAN's step from its k-point to the true top, and the gap of 4.5 eV is HSE06's by our DFT code.", "As the Fermi level rises through the gap, the defect's charge goes from 0 to −1. (0/−1) lies 2.27 eV above the valence-band top and 2.20 eV below the conduction-band bottom. No positive state was found to be stable in the gap.", "Counting from the valence-band top, the study from r²SCAN's energies, in the same gap, has (0/−1) at 2.33 eV.", "At a charge of −1, it has 1 P at 1.57 Å and 2 In at 2.08 Å, where O had 1 P at 1.57 Å and 2 In at 2.22 Å. At a charge of 0, with one unpaired electron and 79% of the atoms' spin on one N, it has 1 P at 1.65 Å and 2 In at 2.21 Å, where O had 1 P at 1.57 Å and 2 In at 2.22 Å.", "HSE06 often makes so wide a gap too narrow, by a few tenths of an eV or, in the widest, by over 2 eV, so levels may lie further from one edge or both than is given, and one just inside the true gap may be missed."]}, "run_times": {"this_property": ["Our DFT code, r²SCAN single point (12 atoms, 60 k-points): 4 s on 4 vCPUs (AMD EPYC).", "Our DFT code, HSE06 single point with band energies (12 atoms, 48 k-points, bands at 1 k-point): 19 s on 16 vCPUs (AMD EPYC).", "Our DFT code, r²SCAN single point with band energies (12 atoms, 180 k-points, bands at 4 k-points): 6 s on 4 vCPUs (AMD EPYC).", "Our DFT code, r²SCAN DFPT Γ-point phonons, permittivity and Born charges with their ground state (12 atoms, 60 k-points, further k-points of its own for the field's response): 15 s on 16 vCPUs (AMD EPYC).", "pydefect, finite-size charge corrections, 11 runs: 2 to 3 s each on 4 vCPUs (AMD EPYC), summing to 30 s.", "Its runs, timed or not, include those on the perfect crystal, and the semilocal search for the defect's structures."]}}